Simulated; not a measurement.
{"formula": "TlNpGeSe3", "space_group": "P2_1/m", "property": "relaxed structure and formation energy", "method": {"name": "r²SCAN+rVV10", "program": "dft", "known_error": "On compounds of Pa to Cm in our tests, with or without rVV10, it missed over 50 measured formation enthalpies by 0.07 to 0.08 eV per atom and 147 volumes by 2.2% on average."}, "notes": ["A learned potential took the relaxation's first steps, and DFT finished it. No distortion of lower symmetry was looked for, except any that an order of spins or orbitals brings, so the crystal may be unstable against one.", "The values with spin–orbit coupling rest on a further run, with no atom moved and the spins started along c. All the others leave it out. With Pa to Cm we haven't tested the coupling's effect on the formation energy against measurement, and it can differ much between functionals and between programs.", "The hull is built from a list of measured and predicted phases of these elements, in the same method. Most of those were relaxed by a learned potential and then loosely by DFT, which in a few left the potential's cell as it was.", "In our tests the cohesive energies of Th to Cm missed by up to 1 eV per atom.", "Without spin–orbit coupling, which lowers free atoms of Tl, Pb, Bi and Po, the cohesive energy is too high.", "A label such as Se1 counts that element's sites, in the structure's order.", "Our list of phases has no other structure of this formula, so none was compared.", "A partly filled 5f shell has several states in r²SCAN, and a calculation can end in one that is up to 0.1 eV per atom above the lowest, with another gap and another ranking of the magnetic orders.", "The moments on neptunium are the spins alone, without the orbital moment, which opposes the spin and is usually as large or larger. The real moments on neptunium, and their order, may be quite different, or they may vanish.", "Neptunium has no stable isotope, so this crystal is radioactive.", "With spin–orbit coupling a gap in r²SCAN+rVV10 is usually too narrow, so it needn't be nearer the real one than the gap without.", "r²SCAN+rVV10 can choose the wrong magnetic order, or give one to a crystal that really has none."], "caution": "Some of these results are doubtful; see the notes after them.", "structure": {"cell": {"a": 9.371, "b": 4.028, "c": 9.461, "beta": 102.03}, "sites": [["Tl", "2e", 0.1897, 0.25, 0.1738], ["Np", "2e", 0.1743, 0.25, 0.6391], ["Ge", "2e", 0.5376, 0.25, 0.118], ["Se", "2e", 0.49, 0.25, 0.7111], ["Se", "2e", 0.8067, 0.25, 0.1314], ["Se", "2e", 0.8545, 0.25, 0.585]], "relaxed_in": "r²SCAN+rVV10", "before_relaxation": {"source": "a calculated one from the Alexandria database", "space_group": "P2_1/m", "cell": {"a": 9.466, "b": 4.091, "c": 9.518, "beta": 102.82}, "sites": [["Tl", "2e", 0.1933, 0.25, 0.1878], ["Np", "2e", 0.165, 0.25, 0.6458], ["Ge", "2e", 0.5438, 0.25, 0.1244], ["Se", "2e", 0.4747, 0.25, 0.7068], ["Se", "2e", 0.8173, 0.25, 0.1346], ["Se", "2e", 0.8532, 0.25, 0.5694]]}}, "values": {"formation_energy_eV_per_atom": -0.936, "energy_above_hull_meV_per_atom": 67, "cohesive_energy_eV_per_atom": 4.18, "band_gap_eV": 0.19, "gap_is_direct": false, "least_direct_gap_eV": 0.3, "density_g_per_cm3": 7.14, "volume_Å3_per_atom": 29.11, "magnetic_order": "ferromagnetic", "kind_of_order_is_decided_in_this_method": false, "net_moment_μB_per_formula_unit": 4.0, "formation_energy_with_spin_orbit_eV_per_atom": -0.879, "band_gap_with_spin_orbit_eV": 0.0, "dimensions_of_bonding": 3, "is_polar": false, "nearest_neighbours_Å": {"Ge–Se": 2.5, "Np–Se": 2.89, "Tl–Se": 3.14}, "neighbours": {"Tl": "7 Se (2 at 3.14, 3 at 3.53 and 2 at 3.59 Å) and 1 Ge at 3.41 Å", "Np": "6 Se at 2.89 to 2.94 Å [NpSe₆ octahedron, angles 86 to 96°]", "Ge": "3 Se (1 at 2.50 and 2 at 2.63 Å), 2 Ge at 2.98 Å and 1 Tl at 3.41 Å", "Se1": "2 Ge at 2.63 Å (100° apart), 1 Np at 2.89 Å and 2 Tl at 3.59 Å", "Se2": "1 Ge at 2.50 Å, 2 Np at 2.94 Å and 3 Tl at 3.53 Å", "Se3": "3 Np (2 at 2.90 and 1 at 2.93 Å) and 2 Tl at 3.14 Å"}, "shortest_distances_of_other_pairs_Å": {"Np–Ge": 3.75}, "lowest_mixture_of_other_formulas": [{"formula": "Np3Se5", "space_group": "Pnma", "share_of_atoms": 0.444, "formation_energy_eV_per_atom": -1.8, "structure_is_from": "the Materials Project"}, {"formula": "Tl3GeSe3", "space_group": "P-1", "share_of_atoms": 0.259, "formation_energy_eV_per_atom": -0.448, "structure_is_by_analogy": true}, {"formula": "TlGeSe2", "space_group": "Pnma", "share_of_atoms": 0.222, "formation_energy_eV_per_atom": -0.393, "structure_is_from": "OQMD"}, {"formula": "Ge", "share_of_atoms": 0.074}], "energy_above_that_mixture_meV_per_atom": 67}, "notes_on_the_results": {"notes": ["Through its 7 Se, Tl shares faces with 2 Tl, edges with 2 Tl, 4 Np and 1 Ge, and corners with 6 Np and 5 Ge. Through its 6 Se, Np shares edges with 4 Tl, 4 Np and 2 Ge, and corners with 6 Tl. Through its 3 Se, Ge shares edges with 1 Tl and 2 Np, and corners with 5 Tl and 2 Ge (Ge–Se–Ge 100°).", "The formation energy is relative to hcp Tl, α-Np, diamond Ge and trigonal Se.", "The magnetic order is undecided, since an order that lay near or below parallel spins in rougher runs has no final run on this structure.", "A distortion to a lower symmetry shifts atoms by up to 0.02 Å, which is averaged out in the structure that is given.", "The band gap runs from the top of the valence bands at a point near k = (0.28, 0.01, −0.46) in the majority spin to the bottom of the conduction bands at the zone-boundary point k = (0.5, 0, 0) in the other. The least direct gap within one spin lies at a point near k = (0.45, 0, −0.35). r²SCAN puts the filled 5f levels of neptunium too high and the empty ones too low, so the real gap may be much wider than r²SCAN's. Here k is in the reciprocal axes of the conventional cell.", "With spin–orbit coupling it has no gap, as the valence and conduction bands, of both spins together, touch."]}, "run_times": {"relaxation_and_ground_state": ["The learned potential PET-OMat, first guess at the structure, which DFT may not use (12 atoms): 8 s on 4 vCPUs (Intel Xeon).", "r²SCAN+rVV10 single point (12 atoms, 24 k-points, spin-polarised): 4.0 min on 4 vCPUs (Intel Xeon).", "r²SCAN+rVV10 single point, 17 runs (spin-polarised): from 56 s (12 atoms, 120 k-points, light settings) to 9.5 min (24 atoms, 54 k-points, light settings) on 16 vCPUs (Intel Xeon), summing to 58 min.", "r²SCAN+rVV10 relaxation, 5 runs (spin-polarised): from 4.5 min (12 atoms, 252 k-points, 2 steps) to 26 min (24 atoms, 64 k-points, 4 steps) on 16 vCPUs (Intel Xeon), summing to 72 min.", "r²SCAN+rVV10 relaxation (24 atoms, 64 k-points, spin-polarised, 4 steps): 49 min on 32 vCPUs (Intel Xeon).", "r²SCAN+rVV10 relaxation, with its SCF unconverged (24 atoms, 64 k-points, spin-polarised): 25 min on 16 vCPUs (Intel Xeon).", "r²SCAN+rVV10 single point with band energies, 4 runs (12 atoms, spin-polarised): from 5.2 min (112 k-points, bands at 30 k-points) to 7.8 min (48 k-points, bands at 21 k-points) on 16 vCPUs (Intel Xeon), summing to 26 min.", "r²SCAN+rVV10+SOC single point with band energies (12 atoms, 48 k-points, bands at 21 k-points): 54 min on 16 vCPUs (Intel Xeon).", "Together these used 89 vCPU-hours."]}}